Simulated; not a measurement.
{"formula": "TlCdRhCl6", "space_group": "P312", "property": "Bader charges", "method": {"name": "r²SCAN+rVV10, with Bader's analysis of the density", "program": "our DFT code", "known_error": "In our tests on over 100 crystals, our DFT code's and VASP's mean charges of an element differed by 0.01 e in the median, and by about 0.3 e at most, in perchlorates, where our DFT code's match a calculation with all the electrons."}, "notes": ["A Bader charge is not an oxidation state: in a salt it's usually smaller, and in an alloy it also counts how the atoms share the space.", "Our own script averages the atoms' charges, and gives any maximum of the density on a bond between two like atoms of a non-metal or metalloid to those atoms.", "The values leave out spin–orbit coupling.", "The remaining notes are on the crystal's structure and ground state.", "In our tests on compounds of Rh, Ir, Pd, Pt or Au with oxygen or a halogen, the gap in r²SCAN+rVV10 was typically 30 to 50% narrower than HSE06's, which may itself be too wide.", "With spin–orbit coupling a gap in r²SCAN+rVV10 is usually too narrow, so it needn't be nearer the real one than the gap without."], "values": {"mean_charges_e": {"Tl": 0.8, "Cd": 1.21, "Rh": 1.03, "Cl": -0.51}, "mean_basin_volumes_Å3": {"Tl": 32.3, "Cd": 16.1, "Rh": 13.2, "Cl": 29.6}}, "structure": {"cell": {"a": 6.478, "c": 6.821}, "sites": [["Tl", "1a", 0, 0, 0], ["Cd", "1d", "1/3", "2/3", 0.5], ["Rh", "1f", "2/3", "1/3", 0.5], ["Cl", "6l", 0.3799, 0.0326, 0.7016]], "relaxed_in": "r²SCAN+rVV10", "starting_structure": "a calculated one from the Alexandria database"}, "ground_state": {"method": "r²SCAN+rVV10", "program": "our DFT code", "energy_above_hull_meV_per_atom": 44, "magnetic_order": "none"}, "notes_on_the_results": {"notes": ["The basins leave out 4% of the cell, where the density is under 0.001 electrons per bohr³."]}, "run_times": {"this_property": ["Our DFT code, r²SCAN+rVV10 single point with Bader charges (9 atoms, 192 k-points): 40 s on 4 vCPUs (Intel Xeon)."]}}